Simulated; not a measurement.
{"formula": "CoF2", "space_group": "P4_2/mnm", "property": "a calculation that gave no result", "of": "relaxed structure and ground state", "method": {"name": "OFR2", "program": "VASP 6.6.1", "in_general": "The crystal is relaxed with density functional theory in VASP, a plane-wave PAW code, using OFR2, a meta-GGA functional that takes the density's Laplacian in place of the orbitals' kinetic energy, with spin. DFT starts from a learned potential's guess (PET-MAD or PET-OMat) where that lies near the starting structure, and from the starting structure too where the guess goes far. A few collinear magnetic orders are tried wherever a moment survives, and the relaxation keeps the starting symmetry unless such an order lowers it. All this is at 0 K, for perfectly ordered crystals, without zero-point energy, spin–orbit coupling, a Hubbard U or long-range dispersion forces. VASP gives the energies, forces and stresses, and our own optimiser moves the atoms and the cell, with the stress corrected for the finite cutoff. In our tests 14 of 17 magnets with up to four atoms gave a result, for 4 to 38 core-hours each, and most larger ones hadn't after three hours on 16 CPUs. Its stress missed its energy's slope by enough to move the volumes of elemental H, Mn and Fe by 4 to 5%, and its forces on Zr were noisy by up to 0.08 eV/Å. Two elements that it doesn't take here converged in it to energies that seem too low by over 0.1 eV per atom, and a compound could do the same."}, "notes": ["Its times may leave out other runs that it had begun."], "structure": {"relaxed_in": null, "starting_structure": "a measured one from the Crystallography Open Database", "before_relaxation": {"space_group": "P4_2/mnm", "cell": {"a": 4.696, "c": 3.179}, "sites": [["Co", "2a", 0, 0, 0], ["F", "4f", 0.3034, 0.3034, 0]]}}, "notes_on_the_results": {"notes": ["The electrons settled in another state when the bands were calculated."]}, "run_times": {"this_calculation": ["VASP, OFR2 single point, 13 runs: from 39 s (6 atoms, 72 k-points, light settings) to 8.3 min (24 atoms, 18 k-points, spin-polarised, light settings) on 4 vCPUs (AMD EPYC), summing to 37 min.", "VASP, OFR2 single point, 4 runs (spin-polarised): from 4.9 min (24 atoms, 24 k-points, light settings) to 7.9 min (12 atoms, 160 k-points) on 16 vCPUs, summing to 26 min.", "The learned potential PET-OMat, finite-difference Hessian to precondition DFT's relaxation, 3 runs: from 8 s to 11 s (both of those: 12 atoms) on 4 vCPUs (AMD EPYC), summing to 28 s.", "VASP, OFR2 relaxation (6 atoms, 72 k-points, spin-polarised, 3 steps): 4.0 min on 4 vCPUs (AMD EPYC).", "VASP, OFR2 relaxation, 3 runs (12 atoms, spin-polarised): from 5.1 min (32 k-points, 3 steps) to 10 min (160 k-points, 4 steps) on 16 vCPUs (Intel Xeon), summing to 24 min.", "VASP, OFR2 single point with band energies, 2 runs (12 atoms, 32 k-points, bands at 141 k-points, spin-polarised): 8.3 min each on 16 vCPUs (AMD EPYC).", "Together these used 20 vCPU-hours."]}}